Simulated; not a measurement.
{"material": "amorphous Si₀.₆Zn₀.₄O₁.₆ on 4H-SiC", "family": "amorphous insulators on GaN and silicon carbide", "design": {"channel": "4H-SiC", "host": "Si", "guest": "Zn", "share": 0.4, "nitrogen": 0}, "what": "one periodic stack of amorphous Si₀.₆Zn₀.₄O₁.₆ and 4H-SiC(0001), with two interfaces", "formula": "Zn18C120H24O84Si147", "method": "Quenched from the melt with the learned potential PET-MAD, and partly relaxed in r²SCAN with the channel's inner planes held. The barriers use this stack's line-up, HSE06 edges for the channel, and dielectric-dependent PBE0 edges for the vibrating glass. The channel is two mirrored halves, whose backs are capped with hydrogen and face each other across a gap.", "check_against_measurements": {"summary": "Barriers for holes were compared with 18 photoemission values from three groups, mostly of simple oxides on GaN. A change of insulator within one group's values was 0.63 eV off, against 1.03 eV for predicting no change, but among the metal oxides alone it was hardly better than predicting no change. Barriers for electrons failed the same check (1.6 eV off, no better than no change), and oxynitrides, the interface's own dipole and the other properties are unchecked.", "properties": {"barrier for holes": {"bar": "missed, with an error in a change of 0.63 eV, where 0.5 was allowed and predicting no change gives 1.03", "least_change_taken_as_resolved": "0.65 eV"}}, "failed": {"barrier for electrons": "an error in a change of 1.63 eV, against a bar of 0.50 and 1.60 for predicting no change"}}, "known_limit": "Against 12 measured cases on GaN and SiC, ten of this method's conduction edges were within about 0.8 eV, as often high as low. MgO's was about 3 eV too low, and that of an oxide of Al and Ti 1.5 eV too high. So a change in the barrier for electrons between insulators was no better than predicting none.", "caveats": ["By our own rule, a cell is partly crystallised if its cations' strongest Bragg peak is over half a perfect crystal's. Glassy ones have 0.15 to 0.4 of it, and some lie between.", "The hybrid's gaps of these glasses can miss those of real films by about 2 eV either way. Silica's is 9.9 eV against a measured 8.9 (Afanas'ev and Stesmans, 2000), and MgO's barriers on GaN are 2.3 eV for holes and 0.1 for electrons, against a measured 1.2 and 2.8 (Supardan and colleagues, 2019)."], "against_photoemission": "This very pair wasn't compared. In the check's SiO₂ on 4H-SiC, the insulator's conduction edge over the channel's valence edge is 0.13 eV above one group's measured value, and the barrier for holes is 0.88 eV above one group's measured value. This design may miss by another amount.", "quench_ps": 13.8, "partly_crystallised": false, "strongest_bragg_peak_of_the_cations": 0.22, "barriers_ev": {"electrons": 0.323, "holes": 3.559}, "r2scan_gap_at_one_k_point_ev": 2.359, "largest_force_left_ev_angstrom": 0.449, "structure_from_learned_potential": {"lattice_angstrom": [[9.228, 5.328, 0.0], [-9.228, 5.328, 0.0], [0.0, 0.0, 47.752]], "sites_fractional": [["Si", 0.0018, 0.5027, 0.5727], ["Si", 0.1683, 0.8345, 0.5734], ["Si", 0.0003, 0.0015, 0.5742], ["Si", 0.1663, 0.3325, 0.5749], ["Si", 0.3315, 0.6667, 0.5731], ["Si", 0.3339, 0.164, 0.5733], ["Si", 0.4983, 0.5022, 0.5753], ["Si", 0.6726, 0.8327, 0.5745], ["Si", 0.501, 0.9989, 0.5753], ["Si", 0.667, 0.3353, 0.5743], ["Si", 0.8357, 0.6672, 0.5743], ["Si", 0.8331, 0.1701, 0.5735], ["C", 0.1672, 0.6685, 0.5592], ["C", 0.3346, 0.9985, 0.5604], ["C", 0.1665, 0.1668, 0.5612], ["C", 0.3323, 0.4996, 0.5612], ["C", 0.5033, 0.8321, 0.562], ["C", 0.4998, 0.3359, 0.5613], ["C", 0.6666, 0.6649, 0.5611], ["C", 0.8343, 0.0024, 0.5609], ["C", 0.6663, 0.168, 0.5609], ["C", 0.834, 0.5003, 0.5607], ["C", 0.0014, 0.8356, 0.5611], ["C", 0.0016, 0.3348, 0.5609], ["Si", 0.1667, 0.6672, 0.5206], ["Si", 0.3336, 0.9995, 0.5213], ["Si", 0.1664, 0.1666, 0.5215], ["Si", 0.3333, 0.4997, 0.5215], ["Si", 0.5008, 0.8333, 0.5218], ["Si", 0.5001, 0.3343, 0.5216], ["Si", 0.6661, 0.6658, 0.5215], ["Si", 0.8332, 0.0003, 0.5213], ["Si", 0.6663, 0.1669, 0.5215], ["Si", 0.8332, 0.4999, 0.5213], ["Si", 0.0004, 0.8339, 0.5214], ["Si", 0.0004, 0.3336, 0.5213], ["C", 0.1667, 0.5, 0.5081], ["C", 0.3333, 0.8333, 0.5081], ["C", 0.1667, 1.0, 0.5081], ["C", 0.3333, 0.3333, 0.5081], ["C", 0.5, 0.6667, 0.5081], ["C", 0.5, 0.1667, 0.5081], ["C", 0.6667, 0.5, 0.5081], ["C", 0.8333, 0.8333, 0.5081], ["C", 0.6667, 1.0, 0.5081], ["C", 0.8333, 0.3333, 0.5081], ["C", 0.0, 0.6667, 0.5081], ["C", 0.0, 0.1667, 0.5081], ["Si", 0.1667, 0.5, 0.4684], ["Si", 0.3333, 0.8333, 0.4684], ["Si", 0.1667, 1.0, 0.4684], ["Si", 0.3333, 0.3333, 0.4684], ["Si", 0.5, 0.6667, 0.4684], ["Si", 0.5, 0.1667, 0.4684], ["Si", 0.6667, 0.5, 0.4684], ["Si", 0.8333, 0.8333, 0.4684], ["Si", 0.6667, 1.0, 0.4684], ["Si", 0.8333, 0.3333, 0.4684], ["Si", 0.0, 0.6667, 0.4684], ["Si", 0.0, 0.1667, 0.4684], ["C", 0.1667, 0.6667, 0.4552], ["C", 0.3333, 0.0, 0.4552], ["C", 0.1667, 0.1667, 0.4552], ["C", 0.3333, 0.5, 0.4552], ["C", 0.5, 0.8333, 0.4552], ["C", 0.5, 0.3333, 0.4552], ["C", 0.6667, 0.6667, 0.4552], ["C", 0.8333, 0.0, 0.4552], ["C", 0.6667, 0.1667, 0.4552], ["C", 0.8333, 0.5, 0.4552], ["C", 0.0, 0.8333, 0.4552], ["C", 0.0, 0.3333, 0.4552], ["Si", 0.1667, 0.6667, 0.4157], ["Si", 0.3333, 0.0, 0.4157], ["Si", 0.1667, 0.1667, 0.4157], ["Si", 0.3333, 0.5, 0.4157], ["Si", 0.5, 0.8333, 0.4157], ["Si", 0.5, 0.3333, 0.4157], ["Si", 0.6667, 0.6667, 0.4157], ["Si", 0.8333, 0.0, 0.4157], ["Si", 0.6667, 0.1667, 0.4157], ["Si", 0.8333, 0.5, 0.4157], ["Si", 0.0, 0.8333, 0.4157], ["Si", 0.0, 0.3333, 0.4157], ["C", 1.0, 0.5, 0.4026], ["C", 0.1667, 0.8333, 0.4026], ["C", 0.0, 0.0, 0.4026], ["C", 0.1667, 0.3333, 0.4026], ["C", 0.3333, 0.6667, 0.4026], ["C", 0.3333, 0.1667, 0.4026], ["C", 0.5, 0.5, 0.4026], ["C", 0.6667, 0.8333, 0.4026], ["C", 0.5, 1.0, 0.4026], ["C", 0.6667, 0.3333, 0.4026], ["C", 0.8333, 0.6667, 0.4026], ["C", 0.8333, 0.1667, 0.4026], ["Si", 1.0, 0.5, 0.363], ["Si", 0.1667, 0.8333, 0.363], ["Si", 0.0, 0.0, 0.363], ["Si", 0.1667, 0.3333, 0.363], ["Si", 0.3333, 0.6667, 0.363], ["Si", 0.3333, 0.1667, 0.363], ["Si", 0.5, 0.5, 0.363], ["Si", 0.6667, 0.8333, 0.363], ["Si", 0.5, 1.0, 0.363], ["Si", 0.6667, 0.3333, 0.363], ["Si", 0.8333, 0.6667, 0.363], ["Si", 0.8333, 0.1667, 0.363], ["C", 0.1667, 0.6667, 0.3498], ["C", 0.3333, 0.0, 0.3498], ["C", 0.1667, 0.1667, 0.3498], ["C", 0.3333, 0.5, 0.3498], ["C", 0.5, 0.8333, 0.3498], ["C", 0.5, 0.3333, 0.3498], ["C", 0.6667, 0.6667, 0.3498], ["C", 0.8333, 0.0, 0.3498], ["C", 0.6667, 0.1667, 0.3498], ["C", 0.8333, 0.5, 0.3498], ["C", 0.0, 0.8333, 0.3498], ["C", 0.0, 0.3333, 0.3498], ["H", 0.1667, 0.6667, 0.3274], ["H", 0.3333, 0.0, 0.3274], ["H", 0.1667, 0.1667, 0.3274], ["H", 0.3333, 0.5, 0.3274], ["H", 0.5, 0.8333, 0.3274], ["H", 0.5, 0.3333, 0.3274], ["H", 0.6667, 0.6667, 0.3274], ["H", 0.8333, 0.0, 0.3274], ["H", 0.6667, 0.1667, 0.3274], ["H", 0.8333, 0.5, 0.3274], ["H", 0.0, 0.8333, 0.3274], ["H", 0.0, 0.3333, 0.3274], ["Si", 0.9965, 0.5025, 0.9976], ["Si", 0.1695, 0.8357, 0.9975], ["Si", 0.0012, 0.0034, 0.0003], ["Si", 0.1656, 0.3358, 0.0016], ["Si", 0.3355, 0.6699, 0.9988], ["Si", 0.3299, 0.1695, 0.0009], ["Si", 0.5002, 0.5056, 0.001], ["Si", 0.6658, 0.8344, 0.0005], ["Si", 0.4997, 0.0054, 0.0021], ["Si", 0.6677, 0.3399, 0.0033], ["Si", 0.8311, 0.6694, 0.9986], ["Si", 0.8291, 0.1703, 0.9993], ["C", 0.1673, 0.6679, 0.0113], ["C", 0.3322, 0.0031, 0.0131], ["C", 0.1653, 0.1688, 0.0149], ["C", 0.3323, 0.5038, 0.0135], ["C", 0.4992, 0.8371, 0.0132], ["C", 0.4978, 0.3366, 0.0132], ["C", 0.667, 0.67, 0.0141], ["C", 0.8325, 0.0035, 0.0119], ["C", 0.6662, 0.1701, 0.0147], ["C", 0.8344, 0.5054, 0.0137], ["C", 0.0016, 0.8358, 0.0117], ["C", 0.9968, 0.3353, 0.0122], ["Si", 0.1667, 0.6666, 0.0517], ["Si", 0.3324, 0.0, 0.0527], ["Si", 0.1663, 0.1666, 0.0534], ["Si", 0.3331, 0.5011, 0.0529], ["Si", 0.4994, 0.8335, 0.0528], ["Si", 0.4993, 0.3341, 0.053], ["Si", 0.6672, 0.6673, 0.0529], ["Si", 0.8333, 0.0007, 0.0523], ["Si", 0.667, 0.1671, 0.0536], ["Si", 0.8343, 0.5017, 0.0527], ["Si", 0.0005, 0.8334, 0.0519], ["Si", 0.999, 0.3338, 0.0522], ["C", 0.1667, 0.5, 0.0658], ["C", 0.3333, 0.8333, 0.0658], ["C", 0.1667, 1.0, 0.0658], ["C", 0.3333, 0.3333, 0.0658], ["C", 0.5, 0.6667, 0.0658], ["C", 0.5, 0.1667, 0.0658], ["C", 0.6667, 0.5, 0.0658], ["C", 0.8333, 0.8333, 0.0658], ["C", 0.6667, 1.0, 0.0658], ["C", 0.8333, 0.3333, 0.0658], ["C", 0.0, 0.6667, 0.0658], ["C", 0.0, 0.1667, 0.0658], ["Si", 0.1667, 0.5, 0.1055], ["Si", 0.3333, 0.8333, 0.1055], ["Si", 0.1667, 1.0, 0.1055], ["Si", 0.3333, 0.3333, 0.1055], ["Si", 0.5, 0.6667, 0.1055], ["Si", 0.5, 0.1667, 0.1055], ["Si", 0.6667, 0.5, 0.1055], ["Si", 0.8333, 0.8333, 0.1055], ["Si", 0.6667, 1.0, 0.1055], ["Si", 0.8333, 0.3333, 0.1055], ["Si", 0.0, 0.6667, 0.1055], ["Si", 0.0, 0.1667, 0.1055], ["C", 0.1667, 0.6667, 0.1187], ["C", 0.3333, 0.0, 0.1187], ["C", 0.1667, 0.1667, 0.1187], ["C", 0.3333, 0.5, 0.1187], ["C", 0.5, 0.8333, 0.1187], ["C", 0.5, 0.3333, 0.1187], ["C", 0.6667, 0.6667, 0.1187], ["C", 0.8333, 0.0, 0.1187], ["C", 0.6667, 0.1667, 0.1187], ["C", 0.8333, 0.5, 0.1187], ["C", 0.0, 0.8333, 0.1187], ["C", 0.0, 0.3333, 0.1187], ["Si", 0.1667, 0.6667, 0.1582], ["Si", 0.3333, 0.0, 0.1582], ["Si", 0.1667, 0.1667, 0.1582], ["Si", 0.3333, 0.5, 0.1582], ["Si", 0.5, 0.8333, 0.1582], ["Si", 0.5, 0.3333, 0.1582], ["Si", 0.6667, 0.6667, 0.1582], ["Si", 0.8333, 0.0, 0.1582], ["Si", 0.6667, 0.1667, 0.1582], ["Si", 0.8333, 0.5, 0.1582], ["Si", 0.0, 0.8333, 0.1582], ["Si", 0.0, 0.3333, 0.1582], ["C", 1.0, 0.5, 0.1713], ["C", 0.1667, 0.8333, 0.1713], ["C", 0.0, 0.0, 0.1713], ["C", 0.1667, 0.3333, 0.1713], ["C", 0.3333, 0.6667, 0.1713], ["C", 0.3333, 0.1667, 0.1713], ["C", 0.5, 0.5, 0.1713], ["C", 0.6667, 0.8333, 0.1713], ["C", 0.5, 1.0, 0.1713], ["C", 0.6667, 0.3333, 0.1713], ["C", 0.8333, 0.6667, 0.1713], ["C", 0.8333, 0.1667, 0.1713], ["Si", 1.0, 0.5, 0.2109], ["Si", 0.1667, 0.8333, 0.2109], ["Si", 0.0, 0.0, 0.2109], ["Si", 0.1667, 0.3333, 0.2109], ["Si", 0.3333, 0.6667, 0.2109], ["Si", 0.3333, 0.1667, 0.2109], ["Si", 0.5, 0.5, 0.2109], ["Si", 0.6667, 0.8333, 0.2109], ["Si", 0.5, 1.0, 0.2109], ["Si", 0.6667, 0.3333, 0.2109], ["Si", 0.8333, 0.6667, 0.2109], ["Si", 0.8333, 0.1667, 0.2109], ["C", 0.1667, 0.6667, 0.2241], ["C", 0.3333, 0.0, 0.2241], ["C", 0.1667, 0.1667, 0.2241], ["C", 0.3333, 0.5, 0.2241], ["C", 0.5, 0.8333, 0.2241], ["C", 0.5, 0.3333, 0.2241], ["C", 0.6667, 0.6667, 0.2241], ["C", 0.8333, 0.0, 0.2241], ["C", 0.6667, 0.1667, 0.2241], ["C", 0.8333, 0.5, 0.2241], ["C", 0.0, 0.8333, 0.2241], ["C", 0.0, 0.3333, 0.2241], ["H", 0.1667, 0.6667, 0.2465], ["H", 0.3333, 0.0, 0.2465], ["H", 0.1667, 0.1667, 0.2465], ["H", 0.3333, 0.5, 0.2465], ["H", 0.5, 0.8333, 0.2465], ["H", 0.5, 0.3333, 0.2465], ["H", 0.6667, 0.6667, 0.2465], ["H", 0.8333, 0.0, 0.2465], ["H", 0.6667, 0.1667, 0.2465], ["H", 0.8333, 0.5, 0.2465], ["H", 0.0, 0.8333, 0.2465], ["H", 0.0, 0.3333, 0.2465], ["O", 0.9857, 0.2922, 0.8634], ["O", 0.5168, 0.2002, 0.8767], ["O", 0.2508, 0.7858, 0.8198], ["Zn", 0.8204, 0.2987, 0.7462], ["Zn", 0.3388, 0.8858, 0.9398], ["Si", 0.5377, 0.0369, 0.8818], ["Si", 0.8141, 0.4628, 0.825], ["O", 0.4406, 0.3404, 0.9106], ["O", 0.892, 0.952, 0.7942], ["O", 0.3235, 0.4295, 0.6569], ["Zn", 0.1543, 0.4401, 0.6399], ["Si", 0.1584, 0.6133, 0.816], ["O", 0.5628, 0.929, 0.6991], ["Si", 0.1561, 0.391, 0.8558], ["O", 0.2239, 0.1279, 0.6928], ["O", 0.5033, 0.9989, 0.6085], ["O", 0.2481, 0.4056, 0.8843], ["Si", 0.875, 0.7679, 0.6859], ["Si", 0.0777, 0.069, 0.711], ["O", 0.5004, 0.7021, 0.6526], ["O", 0.2211, 0.7512, 0.7195], ["O", 0.5387, 0.667, 0.9197], ["O", 0.8326, 0.2719, 0.7071], ["O", 0.7734, 0.3096, 0.8395], ["O", 0.9083, 0.6379, 0.6872], ["Zn", 0.5103, 0.2862, 0.7428], ["O", 0.8192, 0.6629, 0.9652], ["O", 0.8444, 0.7677, 0.8805], ["O", 0.4987, 0.5236, 0.9671], ["O", 0.2763, 0.2384, 0.7877], ["O", 0.9882, 0.9973, 0.609], ["O", 0.9687, 0.8097, 0.828], ["Si", 0.756, 0.9264, 0.814], ["O", 0.6668, 0.3396, 0.6084], ["Si", 0.5631, 0.9869, 0.7766], ["Si", 0.8137, 0.1615, 0.6405], ["O", 0.0207, 0.0299, 0.9661], ["O", 0.7193, 0.4771, 0.9101], ["O", 0.3111, 0.0386, 0.8373], ["Zn", 0.0907, 0.6504, 0.6881], ["O", 0.9625, 0.2868, 0.658], ["O", 0.883, 0.8255, 0.6538], ["Si", 0.8195, 0.1976, 0.8529], ["Si", 0.654, 0.1816, 0.9549], ["O", 0.9951, 0.8985, 0.706], ["Si", 0.8464, 0.9015, 0.6284], ["O", 0.161, 0.1902, 0.922], ["O", 0.4297, 0.2281, 0.6567], ["O", 0.7133, 0.1185, 0.8798], ["Si", 0.166, 0.6705, 0.6198], ["Zn", 0.8464, 0.5273, 0.9445], ["Si", 0.5137, 0.6701, 0.9522], ["O", 0.3552, 0.1056, 0.7542], ["O", 0.4332, 0.5164, 0.8002], ["O", 0.7231, 0.7455, 0.6991], ["O", 0.0222, 0.5224, 0.6072], ["Zn", 0.3542, 0.9583, 0.7295], ["O", 0.4417, 0.9424, 0.9068], ["O", 0.8065, 0.0077, 0.6487], ["O", 0.1133, 0.1103, 0.7439], ["Zn", 0.5141, 0.1574, 0.6285], ["Zn", 0.2924, 0.2639, 0.631], ["O", 0.6649, 0.3274, 0.9687], ["O", 0.1895, 0.8432, 0.964], ["Si", 0.8235, 0.7316, 0.8482], ["O", 0.167, 0.3257, 0.6092], ["O", 0.7027, 0.8317, 0.6084], ["O", 0.6241, 0.8924, 0.7929], ["Zn", 0.3087, 0.4565, 0.6992], ["O", 0.3088, 0.1723, 0.9665], ["Si", 0.9648, 0.8506, 0.7956], ["Zn", 0.699, 0.6648, 0.9058], ["Zn", 0.6391, 0.1266, 0.6922], ["Si", 0.1641, 0.1757, 0.9552], ["O", 0.4807, 0.1513, 0.7071], ["O", 0.1191, 0.4394, 0.7015], ["O", 0.3683, 0.6789, 0.964], ["O", 0.4826, 0.0287, 0.8008], ["O", 0.3048, 0.6607, 0.6072], ["O", 0.4386, 0.8716, 0.7558], ["Zn", 0.597, 0.5697, 0.7161], ["Zn", 0.4354, 0.7706, 0.72], ["O", 0.1674, 0.8136, 0.6082], ["Zn", 0.6404, 0.8464, 0.675], ["O", 0.6172, 0.208, 0.9233], ["O", 0.6599, 0.4816, 0.7463], ["O", 0.6487, 0.8162, 0.9666], ["O", 0.843, 0.1851, 0.6077], ["Si", 0.3811, 0.9435, 0.8267], ["O", 0.1273, 0.9427, 0.7833], ["O", 0.986, 0.553, 0.8176], ["O", 0.1614, 0.629, 0.6524], ["O", 0.8419, 0.6729, 0.6078], ["O", 0.6788, 0.1332, 0.7617], ["O", 0.1675, 0.3197, 0.9676], ["O", 0.513, 0.0312, 0.9668], ["O", 0.7181, 0.7885, 0.8341], ["Si", 0.2141, 0.099, 0.768], ["O", 0.255, 0.1693, 0.8745], ["O", 0.1974, 0.581, 0.7843], ["O", 0.6814, 0.1712, 0.6533], ["O", 0.9179, 0.5027, 0.7536], ["O", 0.7315, 0.4331, 0.7949], ["O", 0.4871, 0.5067, 0.6103], ["O", 0.7652, 0.5569, 0.8439], ["Si", 0.3812, 0.186, 0.8542], ["O", 0.1988, 0.3176, 0.8309], ["Zn", 0.3802, 0.5892, 0.7704], ["Si", 0.3985, 0.2224, 0.6891], ["Si", 0.5797, 0.3194, 0.9065], ["Zn", 0.7269, 0.511, 0.6306], ["O", 0.7943, 0.1701, 0.9647], ["Si", 0.3431, 0.3584, 0.8125], ["Zn", 0.1276, 0.6309, 0.7508], ["O", 0.8015, 0.075, 0.831], ["O", 0.6131, 0.5279, 0.6583], ["O", 0.445, 0.3246, 0.834], ["O", 0.9902, 0.1476, 0.7007], ["O", 0.4375, 0.368, 0.708], ["O", 0.3337, 0.1527, 0.6069], ["O", 0.4808, 0.9483, 0.8528], ["Si", 0.2765, 0.284, 0.8985], ["Si", 0.4917, 0.5549, 0.6442], ["O", 0.4213, 0.5924, 0.7309], ["Si", 0.7974, 0.5375, 0.7677], ["Si", 0.9776, 0.2888, 0.6929], ["O", 0.8746, 0.7073, 0.7757], ["O", 0.1959, 0.5478, 0.8434], ["O", 0.9817, 0.496, 0.9642]]}, "structure_after_r2scan": {"lattice_angstrom": [[9.228, 5.328, 0.0], [-9.228, 5.328, 0.0], [0.0, 0.0, 47.752]], "sites_fractional": [["Si", 0.9993, 0.5009, 0.5724], ["Si", 0.1671, 0.8327, 0.5733], ["Si", 0.998, 0.9982, 0.5741], ["Si", 0.1646, 0.3303, 0.5749], ["Si", 0.3289, 0.6644, 0.573], ["Si", 0.3323, 0.1622, 0.5732], ["Si", 0.4961, 0.4995, 0.575], ["Si", 0.6671, 0.8307, 0.5738], ["Si", 0.4999, 0.9978, 0.5752], ["Si", 0.6657, 0.3338, 0.5744], ["Si", 0.8329, 0.6702, 0.5736], ["Si", 0.8327, 0.1678, 0.5735], ["C", 0.1653, 0.6667, 0.5592], ["C", 0.3333, 0.9971, 0.5604], ["C", 0.1645, 0.1644, 0.5613], ["C", 0.3308, 0.4982, 0.5613], ["C", 0.4997, 0.8305, 0.5617], ["C", 0.4986, 0.334, 0.5614], ["C", 0.6639, 0.6637, 0.5607], ["C", 0.8323, 0.0001, 0.5609], ["C", 0.666, 0.1672, 0.5611], ["C", 0.8321, 0.5016, 0.5614], ["C", 0.0006, 0.8341, 0.5608], ["C", 1.0, 0.3336, 0.561], ["Si", 0.1666, 0.6669, 0.5205], ["Si", 0.3334, 0.9991, 0.5212], ["Si", 0.1659, 0.166, 0.5215], ["Si", 0.333, 0.4995, 0.5215], ["Si", 0.5001, 0.8328, 0.5216], ["Si", 0.4999, 0.3338, 0.5216], ["Si", 0.6656, 0.6655, 0.5212], ["Si", 0.8331, 0.0, 0.5213], ["Si", 0.6662, 0.1667, 0.5215], ["Si", 0.8328, 0.5003, 0.5213], ["Si", 0.0004, 0.8336, 0.5212], ["Si", 0.0003, 0.3334, 0.5213], ["C", 0.1667, 0.5, 0.5081], ["C", 0.3333, 0.8333, 0.5081], ["C", 0.1667, 1.0, 0.5081], ["C", 0.3333, 0.3333, 0.5081], ["C", 0.5, 0.6667, 0.5081], ["C", 0.5, 0.1667, 0.5081], ["C", 0.6667, 0.5, 0.5081], ["C", 0.8333, 0.8333, 0.5081], ["C", 0.6667, 1.0, 0.5081], ["C", 0.8333, 0.3333, 0.5081], ["C", 0.0, 0.6667, 0.5081], ["C", 0.0, 0.1667, 0.5081], ["Si", 0.1667, 0.5, 0.4684], ["Si", 0.3333, 0.8333, 0.4684], ["Si", 0.1667, 1.0, 0.4684], ["Si", 0.3333, 0.3333, 0.4684], ["Si", 0.5, 0.6667, 0.4684], ["Si", 0.5, 0.1667, 0.4684], ["Si", 0.6667, 0.5, 0.4684], ["Si", 0.8333, 0.8333, 0.4684], ["Si", 0.6667, 1.0, 0.4684], ["Si", 0.8333, 0.3333, 0.4684], ["Si", 0.0, 0.6667, 0.4684], ["Si", 0.0, 0.1667, 0.4684], ["C", 0.1667, 0.6667, 0.4552], ["C", 0.3333, 0.0, 0.4552], ["C", 0.1667, 0.1667, 0.4552], ["C", 0.3333, 0.5, 0.4552], ["C", 0.5, 0.8333, 0.4552], ["C", 0.5, 0.3333, 0.4552], ["C", 0.6667, 0.6667, 0.4552], ["C", 0.8333, 0.0, 0.4552], ["C", 0.6667, 0.1667, 0.4552], ["C", 0.8333, 0.5, 0.4552], ["C", 0.0, 0.8333, 0.4552], ["C", 0.0, 0.3333, 0.4552], ["Si", 0.1667, 0.6667, 0.4157], ["Si", 0.3333, 0.0, 0.4157], ["Si", 0.1667, 0.1667, 0.4157], ["Si", 0.3333, 0.5, 0.4157], ["Si", 0.5, 0.8333, 0.4157], ["Si", 0.5, 0.3333, 0.4157], ["Si", 0.6667, 0.6667, 0.4157], ["Si", 0.8333, 0.0, 0.4157], ["Si", 0.6667, 0.1667, 0.4157], ["Si", 0.8333, 0.5, 0.4157], ["Si", 0.0, 0.8333, 0.4157], ["Si", 0.0, 0.3333, 0.4157], ["C", 1.0, 0.5, 0.4026], ["C", 0.1667, 0.8333, 0.4026], ["C", 0.0, 0.0, 0.4026], ["C", 0.1667, 0.3333, 0.4026], ["C", 0.3333, 0.6667, 0.4026], ["C", 0.3333, 0.1667, 0.4026], ["C", 0.5, 0.5, 0.4026], ["C", 0.6667, 0.8333, 0.4026], ["C", 0.5, 1.0, 0.4026], ["C", 0.6667, 0.3333, 0.4026], ["C", 0.8333, 0.6667, 0.4026], ["C", 0.8333, 0.1667, 0.4026], ["Si", 1.0, 0.5, 0.363], ["Si", 0.1667, 0.8333, 0.363], ["Si", 0.0, 0.0, 0.363], ["Si", 0.1667, 0.3333, 0.363], ["Si", 0.3333, 0.6667, 0.363], ["Si", 0.3333, 0.1667, 0.363], ["Si", 0.5, 0.5, 0.363], ["Si", 0.6667, 0.8333, 0.363], ["Si", 0.5, 1.0, 0.363], ["Si", 0.6667, 0.3333, 0.363], ["Si", 0.8333, 0.6667, 0.363], ["Si", 0.8333, 0.1667, 0.363], ["C", 0.1667, 0.6667, 0.3498], ["C", 0.3333, 0.0, 0.3498], ["C", 0.1667, 0.1667, 0.3498], ["C", 0.3333, 0.5, 0.3498], ["C", 0.5, 0.8333, 0.3498], ["C", 0.5, 0.3333, 0.3498], ["C", 0.6667, 0.6667, 0.3498], ["C", 0.8333, 0.0, 0.3498], ["C", 0.6667, 0.1667, 0.3498], ["C", 0.8333, 0.5, 0.3498], ["C", 0.0, 0.8333, 0.3498], ["C", 0.0, 0.3333, 0.3498], ["H", 0.1667, 0.6667, 0.3274], ["H", 0.3333, 0.0, 0.3274], ["H", 0.1667, 0.1667, 0.3274], ["H", 0.3333, 0.5, 0.3274], ["H", 0.5, 0.8333, 0.3274], ["H", 0.5, 0.3333, 0.3274], ["H", 0.6667, 0.6667, 0.3274], ["H", 0.8333, 0.0, 0.3274], ["H", 0.6667, 0.1667, 0.3274], ["H", 0.8333, 0.5, 0.3274], ["H", 0.0, 0.8333, 0.3274], ["H", 0.0, 0.3333, 0.3274], ["Si", 0.9975, 0.4997, 0.9976], ["Si", 0.1706, 0.8331, 0.9971], ["Si", 0.0014, 0.0008, 0.0003], ["Si", 0.1657, 0.3332, 0.0012], ["Si", 0.3361, 0.6677, 0.9989], ["Si", 0.3305, 0.1671, 0.0009], ["Si", 0.5004, 0.5028, 0.001], ["Si", 0.6661, 0.8318, 0.0004], ["Si", 0.5, 0.0024, 0.0023], ["Si", 0.6673, 0.3359, 0.0026], ["Si", 0.8309, 0.666, 0.9982], ["Si", 0.8312, 0.1672, 1.0], ["C", 0.1678, 0.6656, 0.0113], ["C", 0.3327, 0.0011, 0.013], ["C", 0.1658, 0.1669, 0.0147], ["C", 0.3324, 0.5012, 0.0132], ["C", 0.4998, 0.8347, 0.0131], ["C", 0.4988, 0.3345, 0.013], ["C", 0.6675, 0.6677, 0.0138], ["C", 0.8328, 0.0003, 0.0121], ["C", 0.6669, 0.1678, 0.0146], ["C", 0.834, 0.502, 0.0132], ["C", 0.0016, 0.8328, 0.0112], ["C", 0.9983, 0.3335, 0.0123], ["Si", 0.1668, 0.6662, 0.0517], ["Si", 0.3324, 0.9997, 0.0526], ["Si", 0.1663, 0.1663, 0.0533], ["Si", 0.3328, 0.5006, 0.0527], ["Si", 0.4994, 0.833, 0.0528], ["Si", 0.4996, 0.3337, 0.0529], ["Si", 0.6673, 0.6668, 0.0528], ["Si", 0.8333, 1.0, 0.0524], ["Si", 0.667, 0.1668, 0.0535], ["Si", 0.834, 0.501, 0.0525], ["Si", 0.0005, 0.8328, 0.0517], ["Si", 0.9994, 0.3334, 0.0523], ["C", 0.1667, 0.5, 0.0658], ["C", 0.3333, 0.8333, 0.0658], ["C", 0.1667, 1.0, 0.0658], ["C", 0.3333, 0.3333, 0.0658], ["C", 0.5, 0.6667, 0.0658], ["C", 0.5, 0.1667, 0.0658], ["C", 0.6667, 0.5, 0.0658], ["C", 0.8333, 0.8333, 0.0658], ["C", 0.6667, 1.0, 0.0658], ["C", 0.8333, 0.3333, 0.0658], ["C", 0.0, 0.6667, 0.0658], ["C", 0.0, 0.1667, 0.0658], ["Si", 0.1667, 0.5, 0.1055], ["Si", 0.3333, 0.8333, 0.1055], ["Si", 0.1667, 1.0, 0.1055], ["Si", 0.3333, 0.3333, 0.1055], ["Si", 0.5, 0.6667, 0.1055], ["Si", 0.5, 0.1667, 0.1055], ["Si", 0.6667, 0.5, 0.1055], ["Si", 0.8333, 0.8333, 0.1055], ["Si", 0.6667, 1.0, 0.1055], ["Si", 0.8333, 0.3333, 0.1055], ["Si", 0.0, 0.6667, 0.1055], ["Si", 0.0, 0.1667, 0.1055], ["C", 0.1667, 0.6667, 0.1187], ["C", 0.3333, 0.0, 0.1187], ["C", 0.1667, 0.1667, 0.1187], ["C", 0.3333, 0.5, 0.1187], ["C", 0.5, 0.8333, 0.1187], ["C", 0.5, 0.3333, 0.1187], ["C", 0.6667, 0.6667, 0.1187], ["C", 0.8333, 0.0, 0.1187], ["C", 0.6667, 0.1667, 0.1187], ["C", 0.8333, 0.5, 0.1187], ["C", 0.0, 0.8333, 0.1187], ["C", 0.0, 0.3333, 0.1187], ["Si", 0.1667, 0.6667, 0.1582], ["Si", 0.3333, 0.0, 0.1582], ["Si", 0.1667, 0.1667, 0.1582], ["Si", 0.3333, 0.5, 0.1582], ["Si", 0.5, 0.8333, 0.1582], ["Si", 0.5, 0.3333, 0.1582], ["Si", 0.6667, 0.6667, 0.1582], ["Si", 0.8333, 0.0, 0.1582], ["Si", 0.6667, 0.1667, 0.1582], ["Si", 0.8333, 0.5, 0.1582], ["Si", 0.0, 0.8333, 0.1582], ["Si", 0.0, 0.3333, 0.1582], ["C", 1.0, 0.5, 0.1713], ["C", 0.1667, 0.8333, 0.1713], ["C", 0.0, 0.0, 0.1713], ["C", 0.1667, 0.3333, 0.1713], ["C", 0.3333, 0.6667, 0.1713], ["C", 0.3333, 0.1667, 0.1713], ["C", 0.5, 0.5, 0.1713], ["C", 0.6667, 0.8333, 0.1713], ["C", 0.5, 1.0, 0.1713], ["C", 0.6667, 0.3333, 0.1713], ["C", 0.8333, 0.6667, 0.1713], ["C", 0.8333, 0.1667, 0.1713], ["Si", 1.0, 0.5, 0.2109], ["Si", 0.1667, 0.8333, 0.2109], ["Si", 0.0, 0.0, 0.2109], ["Si", 0.1667, 0.3333, 0.2109], ["Si", 0.3333, 0.6667, 0.2109], ["Si", 0.3333, 0.1667, 0.2109], ["Si", 0.5, 0.5, 0.2109], ["Si", 0.6667, 0.8333, 0.2109], ["Si", 0.5, 1.0, 0.2109], ["Si", 0.6667, 0.3333, 0.2109], ["Si", 0.8333, 0.6667, 0.2109], ["Si", 0.8333, 0.1667, 0.2109], ["C", 0.1667, 0.6667, 0.2241], ["C", 0.3333, 0.0, 0.2241], ["C", 0.1667, 0.1667, 0.2241], ["C", 0.3333, 0.5, 0.2241], ["C", 0.5, 0.8333, 0.2241], ["C", 0.5, 0.3333, 0.2241], ["C", 0.6667, 0.6667, 0.2241], ["C", 0.8333, 0.0, 0.2241], ["C", 0.6667, 0.1667, 0.2241], ["C", 0.8333, 0.5, 0.2241], ["C", 0.0, 0.8333, 0.2241], ["C", 0.0, 0.3333, 0.2241], ["H", 0.1667, 0.6667, 0.2465], ["H", 0.3333, 0.0, 0.2465], ["H", 0.1667, 0.1667, 0.2465], ["H", 0.3333, 0.5, 0.2465], ["H", 0.5, 0.8333, 0.2465], ["H", 0.5, 0.3333, 0.2465], ["H", 0.6667, 0.6667, 0.2465], ["H", 0.8333, 0.0, 0.2465], ["H", 0.6667, 0.1667, 0.2465], ["H", 0.8333, 0.5, 0.2465], ["H", 0.0, 0.8333, 0.2465], ["H", 0.0, 0.3333, 0.2465], ["O", 0.9926, 0.2523, 0.8626], ["O", 0.5223, 0.1644, 0.8767], ["O", 0.2564, 0.7421, 0.8205], ["Zn", 0.8402, 0.2652, 0.7457], ["Zn", 0.3472, 0.8545, 0.9421], ["Si", 0.5442, 0.0025, 0.8826], ["Si", 0.8181, 0.4235, 0.8245], ["O", 0.446, 0.3103, 0.9092], ["O", 0.914, 0.9241, 0.7931], ["O", 0.3155, 0.4073, 0.6561], ["Zn", 0.1578, 0.4381, 0.6397], ["Si", 0.1611, 0.5718, 0.8144], ["O", 0.54, 0.9041, 0.697], ["Si", 0.1599, 0.3419, 0.8526], ["O", 0.2445, 0.0475, 0.6967], ["O", 0.5038, 0.995, 0.6085], ["O", 0.2619, 0.3681, 0.8799], ["Si", 0.8447, 0.7394, 0.6877], ["Si", 0.1004, 0.0362, 0.7104], ["O", 0.4803, 0.6742, 0.6539], ["O", 0.1932, 0.7281, 0.7193], ["O", 0.5414, 0.6586, 0.9194], ["O", 0.8526, 0.2003, 0.7095], ["O", 0.7796, 0.2713, 0.8392], ["O", 0.8847, 0.6127, 0.688], ["Zn", 0.5424, 0.2186, 0.7474], ["O", 0.8167, 0.6548, 0.9646], ["O", 0.8291, 0.7315, 0.8777], ["O", 0.4976, 0.5195, 0.9669], ["O", 0.2957, 0.176, 0.7877], ["O", 0.9809, 0.9791, 0.609], ["O", 0.9705, 0.7681, 0.827], ["Si", 0.7741, 0.8997, 0.8114], ["O", 0.6691, 0.3401, 0.6088], ["Si", 0.5684, 0.9585, 0.7747], ["Si", 0.8216, 0.1456, 0.6401], ["O", 0.0208, 0.0271, 0.9661], ["O", 0.7222, 0.4569, 0.9092], ["O", 0.3142, 0.9959, 0.8378], ["Zn", 0.0735, 0.6364, 0.688], ["O", 0.9715, 0.2652, 0.658], ["O", 0.8476, 0.7903, 0.6552], ["Si", 0.8255, 0.1594, 0.8529], ["Si", 0.6587, 0.171, 0.9554], ["O", 0.9673, 0.88, 0.7047], ["Si", 0.8356, 0.8547, 0.6252], ["O", 0.1643, 0.1791, 0.9218], ["O", 0.4193, 0.1996, 0.6573], ["O", 0.7196, 0.0822, 0.8797], ["Si", 0.1595, 0.6656, 0.6198], ["Zn", 0.8435, 0.516, 0.9452], ["Si", 0.5173, 0.6662, 0.9518], ["O", 0.3621, 0.0423, 0.7509], ["O", 0.4222, 0.4576, 0.7982], ["O", 0.6943, 0.7043, 0.7039], ["O", 0.0141, 0.5209, 0.607], ["Zn", 0.3718, 0.907, 0.7223], ["O", 0.4501, 0.9144, 0.9082], ["O", 0.8031, 0.9873, 0.6475], ["O", 0.1266, 0.0678, 0.7438], ["Zn", 0.5193, 0.1537, 0.6289], ["Zn", 0.2805, 0.2426, 0.632], ["O", 0.6641, 0.3172, 0.9678], ["O", 0.1948, 0.8378, 0.9637], ["Si", 0.8199, 0.6921, 0.8457], ["O", 0.1648, 0.3206, 0.6091], ["O", 0.6883, 0.8238, 0.6079], ["O", 0.6598, 0.8883, 0.788], ["Zn", 0.3065, 0.435, 0.6994], ["O", 0.3097, 0.1697, 0.9665], ["Si", 0.9713, 0.8087, 0.7943], ["Zn", 0.6902, 0.6375, 0.9048], ["Zn", 0.6586, 0.1116, 0.6922], ["Si", 0.165, 0.1714, 0.9552], ["O", 0.5246, 0.1638, 0.7064], ["O", 0.1194, 0.4249, 0.7015], ["O", 0.3711, 0.6792, 0.9633], ["O", 0.4815, 0.9786, 0.8005], ["O", 0.298, 0.655, 0.6073], ["O", 0.4635, 0.8388, 0.7524], ["Zn", 0.5869, 0.5083, 0.7162], ["Zn", 0.5297, 0.7589, 0.7214], ["O", 0.1627, 0.8096, 0.6082], ["Zn", 0.6174, 0.8545, 0.6647], ["O", 0.6312, 0.1897, 0.9227], ["O", 0.6579, 0.429, 0.7463], ["O", 0.6497, 0.8127, 0.9663], ["O", 0.8463, 0.1804, 0.6076], ["Si", 0.3844, 0.9005, 0.8275], ["O", 0.1322, 0.8859, 0.7812], ["O", 0.9898, 0.5145, 0.8169], ["O", 0.1512, 0.6198, 0.6523], ["O", 0.8329, 0.6911, 0.6084], ["O", 0.6629, 0.1196, 0.7604], ["O", 0.167, 0.3155, 0.967], ["O", 0.5154, 0.0236, 0.9669], ["O", 0.7209, 0.7504, 0.829], ["Si", 0.2282, 0.043, 0.7661], ["O", 0.2556, 0.1219, 0.8761], ["O", 0.1977, 0.5453, 0.7822], ["O", 0.6909, 0.1589, 0.6534], ["O", 0.9223, 0.4653, 0.7529], ["O", 0.7365, 0.39, 0.7943], ["O", 0.4879, 0.5023, 0.6099], ["O", 0.7654, 0.5176, 0.8423], ["Si", 0.3815, 0.1419, 0.8552], ["O", 0.1902, 0.2558, 0.828], ["Zn", 0.3713, 0.5356, 0.7691], ["Si", 0.4045, 0.1908, 0.6903], ["Si", 0.5886, 0.2951, 0.9056], ["Zn", 0.7285, 0.5105, 0.6304], ["O", 0.7998, 0.1637, 0.9653], ["Si", 0.3409, 0.3004, 0.8112], ["Zn", 0.1348, 0.6055, 0.7494], ["O", 0.8115, 0.039, 0.8307], ["O", 0.6032, 0.5062, 0.6582], ["O", 0.443, 0.2807, 0.835], ["O", 0.0736, 0.1605, 0.6965], ["O", 0.41, 0.3275, 0.7066], ["O", 0.3337, 0.1488, 0.6067], ["O", 0.4865, 0.9112, 0.8536], ["Si", 0.2811, 0.2496, 0.8976], ["Si", 0.4819, 0.5332, 0.6442], ["O", 0.4253, 0.5601, 0.7312], ["Si", 0.7982, 0.4951, 0.767], ["Si", 0.0026, 0.2628, 0.6921], ["O", 0.8688, 0.6645, 0.7752], ["O", 0.2017, 0.4965, 0.8392], ["O", 0.9847, 0.4921, 0.9641]]}, "definitions": "The barrier for holes is the channel's valence edge less the insulator's, and that for electrons is the insulator's conduction edge less the channel's. By our own rule, the glass's valence edge passes over one filled level for every 20 anions, which in oxides usually puts it 0.2 to 0.7 eV under the highest, and with nitrogen can put it further. Its conduction edge passes over up to as many empty levels that are spread over fewer than ten atoms.", "run_times": ["r²SCAN and HSE06 on the channel's crystal (8 atoms): 8 s on 16 vCPUs (Intel Xeon).", "melt, quench and vibrations of the glass with PET-MAD, 6 runs (122 atoms): 2,697 to 2,878 s each on 4 vCPUs (AMD EPYC).", "r²SCAN relaxation of the glass in the DFT code, 6 runs (122 atoms): 126 to 571 s each on 16 vCPUs (AMD EPYC).", "levels of the glass in the DFT code, once with HSE06 and twice with dielectric-dependent PBE0, 6 runs (122 atoms): 327 to 567 s each on 16 vCPUs (AMD EPYC, Intel Xeon).", "melt and quench of the insulator on the channel with PET-MAD, 10 runs (297 atoms): 1,307 to 3,585 s each on 16 vCPUs (AMD EPYC).", "r²SCAN relaxation of the stack in the DFT code, 10 runs (393 atoms): 208 to 593 s each on 16 vCPUs (Intel Xeon)."]}